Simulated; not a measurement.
{"formula": "NiPdGa2", "space_group": "P2_1", "property": "electric field gradients and quadrupole couplings", "method": {"name": "r²SCAN", "program": "our DFT code", "known_error": "In our tests on 74 crystals, 83 quadrupole couplings of various elements lay typically 10% from the measured ones, and within 25% four times in five, though small ones can be far off."}, "notes": ["The gradients are for atoms at rest. Vzz is the tensor's principal value of largest size. A coupling is the size of eQVzz/h, for the isotope's tabulated quadrupole moment Q (Stone, IAEA, INDC(NDS)-0833, 2021). A site's number counts its element's sites in the structure's order.", "The gradient at Pd is what is left of large parts that cancel. In our repeats of gradients over 0.3 × 10²¹ V/m² that passed our other checks, our DFT code's and VASP's sizes differed by over a quarter at 3 of 36 sites of Pd and 12 of 55 of Pt.", "The gradient at Ni is less sure than the known error says. In our repeats of gradients over 0.3 × 10²¹ V/m² that passed our other checks, our DFT code's and VASP's sizes differed by over a quarter at 17 of 48 sites of Ni and 12 of 44 of Ir, against 4% of all others."], "caution": "Some of these results are doubtful; see the notes after them.", "structure": {"cell": {"a": 4.764, "b": 4.771, "c": 4.773, "beta": 90.96}, "sites": [["Ni", "2a", 0.1068, 0, 0.3569], ["Pd", "2a", 0.3897, 0.2173, 0.8582], ["Ga", "2a", 0.0888, 0.5074, 0.1732], ["Ga", "2a", 0.3988, 0.6987, 0.6456]], "relaxed_in": "r²SCAN", "starting_structure": "a calculated one from the Open Quantum Materials Database"}, "values": {"sites": {"Ni": {"Vzz_1e21_V_per_m2": 0.57, "asymmetry": 0.75, "isotope": "61Ni", "quadrupole_coupling_size_MHz": 2.25, "highest_NQR_line_MHz": 1.23}, "Pd": {"Vzz_1e21_V_per_m2": 1.01, "asymmetry": 0.82, "isotope": "105Pd", "quadrupole_coupling_size_MHz": 16.1, "highest_NQR_line_MHz": 4.38}, "Ga1": {"Vzz_1e21_V_per_m2": -5.98, "asymmetry": 0.3, "Vzz_axis": "towards a neighbouring Pd", "isotope": "69Ga", "quadrupole_coupling_size_MHz": 24.7, "highest_NQR_line_MHz": 12.6}, "Ga2": {"Vzz_1e21_V_per_m2": -6.18, "asymmetry": 0.21, "Vzz_axis": "towards a neighbouring Ni", "isotope": "69Ga", "quadrupole_coupling_size_MHz": 25.6, "highest_NQR_line_MHz": 12.9}}}, "ground_state": {"method": "r²SCAN", "program": "our DFT code", "energy_above_hull_meV_per_atom": 37, "magnetic_order": "none"}, "notes_on_the_results": {"notes": ["By Löwdin's projections, Ga1's p orbital along the axis of Vzz holds 0.85 electrons, and the two across it 0.72 each on average; Ga2's p orbital along the axis of Vzz holds 0.85 electrons, and the two across it 0.72 each on average. These counts move charge from anions to cations, so they compare only between sites with like neighbours, and to about 0.03 electron. In our tests an imbalance of under 0.2 electron followed the gradient poorly.", "At Ni and Pd, a coarser mesh of k-points may change the gradient by up to a quarter, or by 0.04 × 10²¹ V/m² where it is small.", "Where the asymmetry is near 1, Vzz's sign and axis say little."]}, "run_times": {"this_property": ["Our DFT code, r²SCAN single point with electric field gradients, 2 runs (8 atoms): 39 s (1,694 k-points) and 60 s (3,456 k-points) on 16 vCPUs (AMD EPYC).", "Our DFT code, r²SCAN single point (8 atoms, 880 k-points): 30 s on 16 vCPUs (AMD EPYC).", "Together these used 34 vCPU-minutes."]}}